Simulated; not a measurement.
{"formula": "Sc7Pd2Se2", "space_group": "Imm2", "property": "relaxed structure and formation energy", "method": {"name": "r²SCAN", "program": "dft", "known_error": "On alloys and other crystals with few anions or none in our tests, it missed measured formation enthalpies by 0.05 eV per atom and volumes by 1.5% on average. Its competing phases and elements may have used any of our builds. Put on one zero, their energies agreed within 0.13 meV per atom in nine of ten, but about one magnetic run in fifty ended in another state."}, "notes": ["A learned potential took the relaxation's first steps, and DFT finished it. No distortion of lower symmetry was looked for, except any that an order of spins or orbitals brings, so the crystal may be unstable against one.", "The hull is built from a list of measured and predicted phases of these elements, in the same method. Most of those were relaxed by a learned potential and then loosely by DFT, which in a few left the potential's cell as it was.", "In our tests the cohesive energies of 22 transition metals missed by 0.4 eV per atom on average, and a compound carries its elements' errors in proportion.", "The states at the Fermi level are averaged over about 0.1 eV.", "A label such as Sc1 counts that element's sites, in the structure's order.", "The formation energy is relative to hcp Sc (ferromagnetic in r²SCAN, unlike the real metal; the moments lower that metal by about 40 meV per Sc atom), fcc Pd (ferromagnetic in r²SCAN, unlike the real metal; the moments lower that metal by about 10 meV per Pd atom) and trigonal Se.", "Our list of phases has no other structure of this formula, so none was compared."], "structure": {"cell": {"a": 3.669, "b": 14.144, "c": 8.776}, "sites": [["Sc", "2a", 0, 0, 0], ["Sc", "4d", 0, 0.1206, 0.4053], ["Sc", "4d", 0, 0.3198, 0.6203], ["Sc", "4d", 0, 0.3645, 0.2527], ["Pd", "4d", 0, 0.238, 0.9253], ["Se", "2a", 0, 0, 0.6548], ["Se", "2b", 0, 0.5, 0.754]], "relaxed_in": "r²SCAN", "before_relaxation": {"source": "a calculated one, made by putting other elements into a structure from the Materials Project or the Crystallography Open Database and relaxing it with the learned potential PET-OMat", "space_group": "Imm2", "cell": {"a": 3.665, "b": 14.226, "c": 8.841}, "sites": [["Sc", "2a", 0, 0, 0], ["Sc", "4d", 0, 0.1192, 0.4122], ["Sc", "4d", 0, 0.3185, 0.6242], ["Sc", "4d", 0, 0.3657, 0.2541], ["Pd", "4d", 0, 0.2369, 0.9255], ["Se", "2a", 0, 0, 0.659], ["Se", "2b", 0, 0.5, 0.7547]]}}, "values": {"formation_energy_eV_per_atom": -1.022, "energy_above_hull_meV_per_atom": 10, "cohesive_energy_eV_per_atom": 4.79, "band_gap_eV": 0.0, "states_at_fermi_level_per_eV_per_atom": 0.83, "unenhanced_sommerfeld_coefficient_mJ_per_K2_per_mol_of_atoms": 1.96, "density_g_per_cm3": 5.0, "volume_Å3_per_atom": 20.7, "magnetic_order": "none", "dimensions_of_bonding": 3, "is_polar": true, "nearest_neighbours_Å": {"Sc–Pd": 2.64, "Sc–Se": 2.77}, "neighbours": {"Sc1": "3 Se (2 at 2.89 and 1 at 3.03 Å), 10 Sc (4 at 3.31, 4 at 3.43 and 2 at 3.67 Å) and 2 Pd at 3.43 Å", "Sc2": "2 Pd at 2.72 Å, 3 Se (1 at 2.77 and 2 at 2.83 Å) and 9 Sc at 3.22 to 3.70 Å", "Sc3": "3 Pd (2 at 2.64 and 1 at 2.92 Å), 1 Se at 2.81 Å and 10 Sc at 3.22 to 3.67 Å", "Sc4": "3 Pd (2 at 2.79 and 1 at 3.39 Å), 2 Se at 2.79 Å and 10 Sc at 3.29 to 3.70 Å", "Pd": "9 Sc (7 at 2.64 to 2.92 and 2 at 3.39 to 3.43 Å)", "Se1": "7 Sc (2 at 2.77, 4 at 2.79 and 1 at 3.03 Å)", "Se2": "8 Sc (2 at 2.81, 4 at 2.83 and 2 at 2.89 Å)"}, "shortest_distances_of_other_pairs_Å": {"Pd–Pd": 3.67}, "lowest_mixture_of_other_formulas": [{"formula": "Sc2Pd", "space_group": "Fd-3m", "share_of_atoms": 0.409, "formation_energy_eV_per_atom": -0.662, "structure_is_from": "the Materials Project"}, {"formula": "Sc6PdSe2", "space_group": "Pnma", "share_of_atoms": 0.409, "formation_energy_eV_per_atom": -1.043, "structure_is_by_analogy": true}, {"formula": "ScSe", "space_group": "P6_3/mmc", "share_of_atoms": 0.182, "formation_energy_eV_per_atom": -1.836, "structure_is_by_analogy": true}], "energy_above_that_mixture_meV_per_atom": 10}, "notes_on_the_results": {"notes": ["Through its 1 to 3 Se, each Sc shares a face with 0 to 1 Sc, edges with 0 to 2 Sc, and corners with 7 to 16 Sc (Sc–Se–Sc 69 to 144°). That count leaves out Pd.", "The ScSe in the mixture lies 33 meV per atom below a measured form, which is in space group Fm-3m (COD 1537916).", "The relaxed crystal is itself among the listed phases, one built by analogy.", "No lower state came from starting with parallel or opposed spins. The first, coarse run had moments, which died in the relaxation."]}, "run_times": {"relaxation_and_ground_state": ["The learned potential PET-MAD, first guess at the structure, which DFT may not use (11 atoms): 13 s on 4 vCPUs (AMD EPYC).", "r²SCAN single point, 15 runs (11 atoms): from 16 s (144 k-points, light settings) to 66 s (144 k-points, spin-polarised, light settings) on 4 vCPUs (AMD EPYC), summing to 12 min.", "r²SCAN single point, 7 runs: from 15 s (11 atoms, 432 k-points) to 40 s (22 atoms, 72 k-points, spin-polarised, light settings) on 16 vCPUs (AMD EPYC), summing to 2.9 min.", "r²SCAN relaxation, 2 runs (11 atoms, 216 k-points, spin-polarised, 5 steps): 49 to 66 s each on 16 vCPUs (AMD EPYC).", "r²SCAN single point with band energies (11 atoms, 216 k-points, bands at 166 k-points): 25 s on 16 vCPUs (AMD EPYC).", "Together these used 2.2 vCPU-hours."]}}